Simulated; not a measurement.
{"formula": "Ca3CuIn3Si2", "space_group": "P-62m", "property": "electric field gradients and quadrupole couplings", "method": {"name": "r²SCAN", "program": "dft", "known_error": "In our tests on 74 crystals, 83 quadrupole couplings of various elements lay typically 10% from the measured ones, and within 25% four times in five, though small ones can be far off."}, "notes": ["The gradients are for atoms at rest. Vzz is the tensor's principal value of largest size. A coupling is the size of eQVzz/h, for the isotope's tabulated quadrupole moment Q (Stone, IAEA, INDC(NDS)-0833, 2021).", "Spin–orbit coupling is left out, which can move the gradients at and beside In. In our tests it moved some heavy elements' by next to nothing, and Bi's in Bi₂Se₃ by over half."], "caution": "Some of these results are doubtful; see the notes after them.", "values": {"sites": {"Ca": {"Vzz_1e21_V_per_m2": -0.93, "asymmetry": 0.55, "isotope": "43Ca", "quadrupole_coupling_size_MHz": 0.913, "highest_NQR_line_MHz": 0.19}, "Cu": {"Vzz_1e21_V_per_m2": 1.07, "asymmetry": 0.0, "Vzz_axis": "along c", "isotope": "63Cu", "quadrupole_coupling_size_MHz": 5.67, "highest_NQR_line_MHz": 2.83}, "In": {"Vzz_1e21_V_per_m2": -7.44, "asymmetry": 0.0, "isotope": "115In", "quadrupole_coupling_size_MHz": 139, "highest_NQR_line_MHz": 23.1}, "Si": {"Vzz_1e21_V_per_m2": -5.23, "asymmetry": 0.0}}}, "structure": {"cell": {"a": 7.273, "c": 4.406}, "sites": [["Ca", "3f", 0.4159, 0, 0], ["Cu", "1a", 0, 0, 0], ["In", "3g", 0.7538, 0, 0.5], ["Si", "2d", "1/3", "2/3", 0.5]], "relaxed_in": "r²SCAN", "starting_structure": "a guess, made by putting other elements into a known structure and scaling its cell"}, "ground_state": {"method": "r²SCAN", "program": "dft", "energy_above_hull_meV_per_atom": 94, "magnetic_order": "none"}, "notes_on_the_results": {"notes": ["At Cu, a coarser mesh of k-points changes the gradient by 10%.", "By Löwdin's projections, Cu's d orbitals hold 9.72 electrons, and dxy + dx²−y² − (dxz + dyz)/2 − dz² is +0.04, with z along the axis of Vzz. These counts move charge from anions to cations, so they compare only between sites with like neighbours, and to about 0.03 electron. A positive imbalance makes Vzz more positive, but uneven p orbitals, which aren't counted, often outweigh it.", "At Ca, In and Si, a coarser mesh of k-points may change the gradient by up to a quarter, or by 0.04 × 10²¹ V/m² where it is small."]}, "run_times": {"this_property": ["r²SCAN single point with electric field gradients (9 atoms, 2,299 k-points): 19 s on 16 vCPUs (AMD EPYC).", "r²SCAN single point with electric field gradients (9 atoms, 1,215 k-points): 31 s on 4 vCPUs (AMD EPYC).", "r²SCAN single point (9 atoms, 539 k-points): 29 s on 4 vCPUs (AMD EPYC).", "Together these used 9.1 vCPU-minutes."]}}